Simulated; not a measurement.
{"formula": "YTi2", "space_group": "Cmcm", "property": "orbital make-up of the electronic states", "method": {"name": "r²SCAN, with Löwdin's projections of the states", "program": "our DFT code", "known_error": "In our tests on 61 crystals, our DFT code and VASP agreed within 0.05 eV on a centre and 1 point on a share nine times in ten, but another choice of orbitals often changes a share by 10 to 60% of itself, and typically moves a centre by 0.1 eV, or by 0.3 for an early metal's d and 0.7 for a metal's p."}, "notes": ["Our DFT code projects the states on free atoms' orbitals, made orthogonal by Löwdin's method, and our own script averages over energy, so counts and shares are approximate.", "A shell's centre is the mean energy of the middle 80% of its filled states, over all its element's atoms, and its marks are the means around their 10% and 90% points. Its count includes its share of the bonds, so a formally empty shell has one too.", "Energies are from the Fermi level, and states are counted down to −17 eV. A shell may have gaps between its marks, so its centre is a mean and needn't be a level. Weight in a distant band can pull a mark far out, and the centre too.", "Densities of states are of both spins, and are converged to about 5%, except beside narrow peaks and in dips. Those at the Fermi level are averaged over about 0.1 eV, so beside a steep edge they take in its tail.", "The rest of the states lies in shells that aren't named, such as most elements' outer s, or in no orbital, as between the atoms. Most metals' empty p shells aren't projected on, so their neighbours' counts and shares take in part of that weight.", "The d shell of Y is wide enough to take in part of the neighbours' states, so its weight in the filled states and at the Fermi level can be too high.", "The remaining notes are on the crystal's structure and ground state.", "r²SCAN can give a metal moments that are too large, or that the real one lacks, and can choose the wrong order."], "values": {"filled_shells": {"Y 4d": {"electrons_per_atom": 2.2, "centre_eV": -1.26, "lower_mark_eV": -2.5, "upper_mark_eV": -0.4}, "Ti 3d": {"electrons_per_atom": 2.9, "centre_eV": -0.99, "lower_mark_eV": -2.0, "upper_mark_eV": -0.4}}, "states_at_the_fermi_level_per_eV_per_atom": 0.74, "mean_states_per_eV_per_atom_in_ranges_from_the_fermi_level": {"−1.5 to 0 eV": 1.46, "−0.3 to 0 eV": 0.68, "0 to 0.3 eV": 1.01, "0 to 1.5 eV": 1.4}, "shares_at_the_fermi_level_percent": {"Ti 3d": 59, "Y 4d": 24, "the rest": 16}, "states_at_the_fermi_level_per_eV_per_atom_of_its_element": {"Y 4d": 0.54, "Ti 3d": 0.66}}, "structure": {"cell": {"a": 10.768, "b": 5.184, "c": 4.85}, "sites": [["Y", "4c", 0, 0.2286, 0.25], ["Ti", "8g", 0.1976, 0.6914, 0.25]], "relaxed_in": "r²SCAN", "starting_structure": "a calculated one from the Open Quantum Materials Database"}, "ground_state": {"method": "r²SCAN", "program": "our DFT code", "energy_above_hull_meV_per_atom": 144, "magnetic_order": "antiferromagnetic"}, "notes_on_the_results": {"notes": ["Within 1.5 eV of the Fermi level the density of states, per eV and atom and averaged over about 0.1 eV, is highest (2.50) at −0.60 eV. It stays above half of that from −0.97 to −0.33 eV. Within 1.5 eV of the Fermi level it is lowest (0.63) at −0.10 eV."]}, "run_times": {"this_property": ["Our DFT code, r²SCAN single point with density of states (6 atoms, 8×8×8 k-mesh, 14×14×14 k-mesh for the density of states, spin-polarised): 1.7 min on 16 vCPUs (Intel Xeon)."]}}